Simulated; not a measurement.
{"formula": "KGaS2", "space_group": "C2/c", "property": "dielectric response", "method": {"name": "r²SCAN perturbation theory, at 0 K", "program": "dft", "known_error": "In our tests against measurements, in r²SCAN, electronic permittivities of main-group and closed-shell compounds were typically 4% too high (65 crystals), and static ones under 20 were 4% off (85, mostly measured at room temperature)."}, "notes": ["The indices and the reflectance, at normal incidence, hold well below the gap and above the vibrations, and the polarisability is by Clausius and Mossotti's relation. A single permittivity is a mean over directions, and the single index and the reflectance follow from the mean electronic permittivity. The principal indices are listed lowest first, and the birefringence is their spread.", "Tensors have x along a and y in the plane of a and b, and a Born tensor is that of the atom at its site's listed position, with a row for each direction of the field. An element's sites are numbered in the structure's order.", "The listed frequencies are harmonic, at Γ and transverse, with each degenerate set given once. Stability away from Γ wasn't calculated.", "The remaining notes are on the crystal's structure and ground state.", "The gap in r²SCAN is typically 20 to 30% too narrow, by our tests."], "caution": "The crystal's structure or ground state is in some doubt; see the notes after the results.", "values": {"static_permittivity": 12.6, "electronic_permittivity": 4.0, "ionic_permittivity": 8.61, "refractive_index": 2.0, "principal_refractive_indices": [1.933, 2.032, 2.032], "birefringence": 0.1, "reflectance_below_the_gap": 0.111, "electronic_polarisability_Å3_per_formula_unit": 11.9, "static_permittivity_tensor": [[15.7, 0, -0.05], [0, 15.7, 0], [-0.05, 0, 6.4]], "electronic_permittivity_tensor": [[4.13, 0, 0], [0, 4.13, 0], [0, 0, 3.74]], "born_charges_e": [{"site": "K1", "mean": 1.31, "tensor": [[1.26, 0.05, 0], [0.05, 1.26, 0], [0, 0, 1.4]]}, {"site": "K2", "mean": 1.21, "tensor": [[1.12, -0.19, 0], [-0.19, 1.12, 0], [0, 0, 1.39]]}, {"site": "Ga1", "mean": 2.35, "tensor": [[2.57, -0.31, -0.31], [-0.32, 2.56, 0.31], [0.07, -0.07, 1.93]]}, {"site": "Ga2", "mean": 2.35, "tensor": [[2.56, 0.31, 0.31], [0.31, 2.57, 0.31], [-0.07, -0.07, 1.93]]}, {"site": "S1", "mean": -1.72, "tensor": [[-1.82, 0, -0.67], [0, -1.8, 0], [-0.35, 0, -1.56]]}, {"site": "S2", "mean": -1.72, "tensor": [[-1.82, 0, 0.67], [0, -1.8, 0], [0.34, 0, -1.55]]}, {"site": "S3", "mean": -1.8, "tensor": [[-1.81, -0.71, 0], [-0.71, -1.81, 0], [0.01, 0, -1.78]]}, {"site": "S4", "mean": -1.98, "tensor": [[-2.08, 0.94, 0], [0.94, -2.08, 0], [0, 0.01, -1.76]]}, {"site": "S5", "mean": -1.72, "tensor": [[-1.8, 0, 0], [0, -1.82, -0.67], [0, -0.34, -1.55]]}], "infrared_active_frequencies_cm-1": [36, 36, 56, 56, 79, 79, 90, 98, 99, 99, 100, 108, 115, 116, 121, 125, 128, 129, 131, 132, 137, 138, 138, 143, 160, 189, 193, 195, 210, 310, 310, 310, 311, 321, 326, 326, 332, 336, 341, 344, 344, 367, 368, 368, 374], "permittivity_that_each_adds": [2.78, 2.78, 0.05, 0.05, 0.01, 0.01, 0.0, 0.01, 0.0, 0.17, 0.16, 0.01, 0.01, 0.0, 0.02, 0.21, 0.14, 0.21, 0.12, 0.01, 0.01, 0.13, 0.14, 0.0, 0.12, 0.02, 0.04, 0.02, 0.09, 0.08, 0.12, 0.37, 0.3, 0.14, 0.03, 0.03, 0.0, 0.0, 0.0, 0.02, 0.02, 0.01, 0.03, 0.02, 0.11], "other_optical_frequencies_cm-1": [40, 40, 49, 49, 56, 57, 69, 83, 83, 90, 91, 93, 93, 98, 99, 106, 108, 115, 116, 129, 129, 132, 132, 137, 140, 140, 156, 162, 190, 193, 195, 219, 310, 311, 312, 312, 326, 326, 329, 331, 336, 341, 344, 344, 361, 368, 368, 394], "highest_polar_longitudinal_frequency_cm-1": 397}, "structure": {"cell": {"a": 10.455, "b": 10.455, "c": 14.838, "beta": 100.17}, "sites": [["K", "8f", 0.0358, 0.1875, 0.3899], ["K", "8f", 0.2152, 0.4383, 0.1107], ["Ga", "8f", 0.1018, 0.189, 0.6632], ["Ga", "8f", 0.1451, 0.4359, 0.8372], ["S", "4e", 0, 0.4328, 0.25], ["S", "4e", 0, 0.9425, 0.25], ["S", "8f", 0.045, 0.3125, 0.932], ["S", "8f", 0.2055, 0.0628, 0.5715], ["S", "8f", 0.2451, 0.1878, 0.2495]], "relaxed_in": "r²SCAN", "starting_structure": "a calculated one from the Materials Project"}, "ground_state": {"method": "r²SCAN", "program": "dft", "energy_above_hull_meV_per_atom": 0, "magnetic_order": "none"}, "notes_on_the_results": {"notes": ["Of the 8.61 that the ions add to the mean permittivity, 2.78 comes from the vibration at 36 cm⁻¹ (kinetic energy 53% S and 37% K) and 2.78 from that at 36 cm⁻¹ (53% S and 37% K). The polar vibrations' mean frequency, weighted by what each adds and taken over inverse squares, is 44 cm⁻¹.", "The lowest optical vibration's kinetic energy is 53% S and 37% K, and the highest one's 72% S and 27% Ga.", "The structure's symmetry forbids piezoelectricity.", "The remaining notes are on the crystal's structure and ground state.", "Learned potentials relaxed some other structures of this formula and put them higher, and DFT didn't calculate them, so one may still be lower."]}, "run_times": {"this_property": ["r²SCAN DFPT Γ-point phonons, permittivity and Born charges with their ground state (32 atoms, 16 k-points, further k-points of its own for the field's response): 78 s on 16 vCPUs (AMD EPYC)."]}}